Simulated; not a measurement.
{"formula": "C10H9AuBrNS", "space_group": "P-1", "property": "effective masses", "method": {"name": "r²SCAN+rVV10 without spin–orbit coupling or phonons, as the bare bands' conductivity masses, averaged over each edge's carriers at 300 K", "program": "The DFT code and BoltzTraP2 26.3.1"}, "notes": ["A carrier's mass is the harmonic mean over directions.", "The distance to the next band is the least at one k-point, among the states within 0.1 eV of the edge.", "Spin–orbit coupling on its heavy atoms can change the masses markedly.", "Coordinates of k are in the reciprocal axes of the conventional cell.", "The remaining notes are on the crystal's structure and ground state.", "In a crystal of molecules, the gap in r²SCAN+rVV10 was typically 35 to 45% narrower than by G₀W₀ in our tests."], "caution": "The crystal's structure or ground state is in some doubt; see the notes after the results.", "values": {"electron_mass_mₑ": 3.6, "electron_masses_by_direction_mₑ": {"at 8° from b": 2.3, "at 19° from c": 3.4, "at 19° from the normal to the bc plane": 9.4}, "electron_density_of_states_mass_mₑ": 4.4, "effective_density_of_conduction_states_at_300_K_per_cm3": 2.3e+20, "conduction_bottom_at": "near k = (0.32, −0.52, 0.39)", "distance_to_the_next_conduction_band_eV": 0.24, "hole_mass_mₑ": 4.3, "hole_masses_by_direction_mₑ": {"at 5° from b": 2.0, "at 21° from the normal to the bc plane": 6.5, "at 15° from [10−1]": 16}, "hole_density_of_states_mass_mₑ": 5.5, "effective_density_of_valence_states_at_300_K_per_cm3": 3.3e+20, "valence_top_at": "near k = (0.29, −0.5, 0.17)", "distance_to_the_next_valence_band_eV": 0.12}, "structure": {"cell": {"a": 7.678, "b": 7.856, "c": 9.624, "alpha": 97.52, "beta": 94.46, "gamma": 110.45}, "sites": [["N", "2i", 0.0569, 0.3121, 0.1644], ["H", "2i", 0.0399, 0.8425, 0.6773], ["H", "2i", 0.0614, 0.8437, 0.3075], ["H", "2i", 0.071, 0.4582, 0.664], ["H", "2i", 0.1504, 0.3692, 0.3783], ["H", "2i", 0.2796, -0.0136, 0.8451], ["H", "2i", 0.3301, 0.8272, 0.5965], ["H", "2i", 0.3713, 0.6069, 0.5841], ["H", "2i", 0.3537, 0.1028, 0.2995], ["H", "2i", 0.4613, 0.1745, 0.0711], ["Au", "2i", 0.4279, 0.6176, 0.2597], ["C", "2i", 0.0159, 0.3022, 0.3109], ["C", "2i", 0.0059, 0.7673, 0.0798], ["C", "2i", 0.0673, 0.8069, 0.9502], ["C", "2i", 0.109, 0.8722, 0.2071], ["C", "2i", 0.1177, 0.6032, 0.6541], ["C", "2i", 0.2099, 0.4386, 0.132], ["C", "2i", 0.2323, 0.9535, 0.9449], ["C", "2i", 0.2817, 0.6837, 0.6099], ["C", "2i", 0.2731, 1.0182, 0.2014], ["C", "2i", 0.3332, 0.0586, 0.0721], ["S", "2i", 0.2066, 0.4181, 0.9523], ["Br", "2i", 0.2909, 0.1758, 0.5889]], "relaxed_in": "r²SCAN+rVV10", "starting_structure": "a measured one from the Crystallography Open Database"}, "ground_state": {"method": "r²SCAN+rVV10", "program": "dft", "energy_above_hull_meV_per_atom": 246, "magnetic_order": "none"}, "notes_on_the_results": {"notes": ["The remaining notes are on the crystal's structure and ground state.", "The crystal's relaxation moved far from the starting structure."], "on_the_method": {"known_error": "We have no test on crystals of molecules or on bands as narrow as its electrons' and holes', whose masses depend strongly on the functional, and whose real carriers often hop as small polarons."}}, "run_times": {"this_property": ["r²SCAN+rVV10 single point with band energies, 5 runs (46 atoms, 18 k-points): from 5 s (bands at 2 k-points) to 44 s (bands at 320 k-points) on 16 vCPUs, summing to 2.1 min.", "BoltzTraP2, band interpolation and Boltzmann transport (46 atoms, 8 bands, 304 irreducible k-points): 4 s on 4 vCPUs (AMD EPYC).", "Together these used 35 vCPU-minutes."]}}